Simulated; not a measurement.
{"formula": "Y2Ru3Si5", "space_group": "Ibam", "property": "Mössbauer parameters", "of": {"nucleus": "99Ru"}, "method": {"name": "r²SCAN", "program": "dft", "known_error": "In our tests its isomer shifts missed 11 measured ones by 0.06 mm/s on average, of a range of 1.9."}, "notes": ["The parameters are for atoms at rest. Velocities are for the γ ray of 89.4 keV. The coupling is eQVzz, for the excited level's tabulated quadrupole moment Q of +231 mb (Stone, IAEA, INDC(NDS)-0833, 2021). A site's number counts its element's sites in the structure's order.", "The isomer shift is against Ru metal, from the density at the nucleus by a straight line that is fitted to the measured shifts of 11 sites. Four of those are complex ions, which we calculated in salts of our own choice. We haven't compared this nucleus's calculated couplings with measured ones.", "Where the asymmetry is near 1, the signs and Vzz's axis say little."], "caution": "Some of these results are doubtful; see the notes after them.", "values": {"sites": {"Ru1": {"isomer_shift_mm_per_s": -0.32, "quadrupole_coupling_mm_per_s": 0.59, "Vzz_1e21_V_per_m2": 7.67, "asymmetry": 0.97}, "Ru2": {"isomer_shift_mm_per_s": -0.24, "quadrupole_coupling_mm_per_s": 0.32, "Vzz_1e21_V_per_m2": 4.1, "asymmetry": 0.67, "Vzz_axis": "along c"}}, "mean_isomer_shift_mm_per_s": -0.27}, "structure": {"cell": {"a": 9.598, "b": 12.096, "c": 5.585}, "sites": [["Y", "8j", 0.2322, 0.3651, 0], ["Ru", "4a", 0, 0, 0.25], ["Ru", "8j", 0.0933, 0.6456, 0], ["Si", "4b", 0.5, 0, 0.25], ["Si", "8g", 0, 0.2085, 0.25], ["Si", "8j", 0.1675, 0.0963, 0]], "relaxed_in": "r²SCAN", "starting_structure": "a guess, made by putting other elements into another crystal's structure, and relaxing or resizing it with learned potentials"}, "ground_state": {"method": "r²SCAN", "program": "dft", "energy_above_hull_meV_per_atom": 8, "magnetic_order": "none"}, "notes_on_the_results": {"notes": ["At Ru1 the asymmetry is so near 1 that the quadrupole coupling and Vzz have no sign.", "By Löwdin's projections, Ru1's d orbitals hold 7.52 electrons, and dxy + dx²−y² − (dxz + dyz)/2 − dz² is +0.13, with z along the axis of Vzz; Ru2's d orbitals hold 7.59 electrons, and dxy + dx²−y² − (dxz + dyz)/2 − dz² is −0.03, with z along the axis of Vzz. These counts move charge from anions to cations, so they compare only between sites with like neighbours, and to about 0.03 electron. A positive imbalance makes Vzz more positive, but uneven p orbitals, which aren't counted, often outweigh it.", "The remaining notes are on the crystal's structure and ground state.", "The crystal lies 8 meV per atom above another structure of this formula, one built by analogy with a form of Sm₂Ru₃Si₅, in space group P4/mnc."]}, "run_times": {"this_property": ["r²SCAN single point with electric field gradients, 2 runs (20 atoms): 19 s (288 k-points) and 32 s (576 k-points) on 16 vCPUs (Intel Xeon).", "r²SCAN single point (20 atoms, 288 k-points): 18 s on 16 vCPUs (AMD EPYC).", "Together these used 18 vCPU-minutes."]}}